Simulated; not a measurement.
{"material": "amorphous Ca₀.₉Sc₀.₁O₁.₀₅ on Si", "family": "amorphous insulators on silicon, germanium and other cubic channels", "design": {"channel": "Si", "host": "Ca", "guest": "Sc", "share": 0.1, "nitrogen": 0}, "what": "one periodic stack of amorphous Ca₀.₉Sc₀.₁O₁.₀₅ and Si(001), with two interfaces", "formula": "Ca54Sc6O79Si88", "method": "A stack is periodic, with two abrupt interfaces on Si(001), and has no native oxide, interlayer, hydrogen or fixed charge. The insulator has just enough extra anions to take the electrons of the faces' cut bonds. The insulator was melted and quenched between the faces by the learned potential PET-MAD, with every mass set to 25 u, under restraints that keep the channel whole, its back bonds free of anions, the anions apart and the film unpolarised. Then r²SCAN relaxed it for up to about eight steps at one k-point, with the channel's inner planes held, and lined up the two sides by the potentials at their atoms. The insulator's edges are medians over 6 cells of the glass alone, which PET-MAD quenched and r²SCAN relaxed. They are from PBE0 with 1/ε∞ of exact exchange, in one snapshot of PET-MAD's zero-point and 300 K vibrations. The channel's edges are HSE06's at r²SCAN's lattice, with the valence edge raised as spin–orbit coupling raises r²SCAN's. The code is our DFT code, but for the channel's lattice and spin–orbit shift and the glass's ε∞, which are VASP's.", "check_against_measurements": {"summary": "This method failed its check, against internal photoemission from one group on 12 channels and photoemission from seven groups on silicon. Between channels, a change in the insulator's conduction edge over the channel's valence edge was 0.68 eV off (root mean square), where 0.5 was allowed and predicting no change gives 0.70. A change of insulator was 0.69 eV off for electrons, against 0.64, and 0.87 for holes, against 0.92. Without silica, both were about twice as far off as predicting no change. Against internal photoemission, the conduction edges of insulators other than silica lay 0.5 eV too low on silicon, on average, and 0.5 eV too high on germanium. Barriers for holes were 0.7 eV too high on average, and Al₂O₃'s and HfO₂'s on silicon 0.9 to 2.3 eV too high. Nine of the alloy channels weren't compared, SiGe among them. The channel's gap, which the barrier for electrons subtracts, is unchecked, as are the density, the permittivity and the bonds.", "properties": {}}, "caveats": ["The potential feels no long-range field, and it sets where the ions near the interface end up, and so the interface's dipole. Melting eight pairs again in r²SCAN moved their mean barriers by up to 0.7 eV, and the standard errors leave that out.", "A stack has a gap if r²SCAN gives it over 0.3 eV at its one k-point. The others are averaged in, and the mean is unsound if they are the majority.", "By our own rule, a cell is partly crystallised if its cations' strongest Bragg peak is over half a perfect crystal's. Glassy ones have 0.15 to 0.4 of it, and some lie between.", "The hybrid's gaps of these glasses can miss those of real films by about 2 eV either way. Silica's is 9.9 eV against a measured 8.9 (Afanas'ev and Stesmans, 2000)."], "this_stack": {"electron_barrier_ev": 1.715, "hole_barrier_ev": 2.139, "r2scan_gap_at_one_k_point_ev": 1.019}, "mean_of_all_stacks": {"electron_barrier_ev": 1.365, "hole_barrier_ev": 2.49, "percent_with_a_gap": 90.0}, "partly_crystallised": false, "strongest_bragg_peak_of_the_cations": 0.198, "mean_atom_of_the_channel_faces": {"bonds_to_insulator_anions": 2.0, "bonds_to_insulator_cations": 0.0, "bonds_along_the_face": 0.0, "share_with_under_four_bonds": 0.0}, "largest_force_left_ev_angstrom": 0.208, "quench_ps": 14.1, "structure_from_learned_potential": {"lattice_angstrom": [[10.88, 0.0, 0.0], [0.0, 10.88, 0.0], [0.0, 0.0, 35.419]], "sites_fractional": [["Si", 0.9741, 0.9797, 0.3904], ["Si", 0.2715, 0.2654, 0.3841], ["Si", 0.017, 0.521, 0.3896], ["Si", 0.2269, 0.727, 0.3896], ["Si", 0.5226, 0.0143, 0.381], ["Si", 0.7383, 0.2214, 0.3832], ["Si", 0.4787, 0.4792, 0.3818], ["Si", 0.7767, 0.7616, 0.387], ["Si", 0.1233, 0.3769, 0.3488], ["Si", 0.3758, 0.1229, 0.3453], ["Si", 0.1222, 0.8742, 0.3509], ["Si", 0.3689, 0.626, 0.3467], ["Si", 0.6301, 0.3727, 0.3468], ["Si", 0.8789, 0.116, 0.3459], ["Si", 0.6325, 0.8678, 0.346], ["Si", 0.8828, 0.6253, 0.3473], ["Si", 0.0009, 0.2502, 0.3088], ["Si", 0.2464, 0.9964, 0.3091], ["Si", 0.003, 0.7523, 0.3083], ["Si", 0.2467, 0.4985, 0.3077], ["Si", 0.5012, 0.2506, 0.3073], ["Si", 0.7505, 0.9981, 0.3068], ["Si", 0.499, 0.7488, 0.3081], ["Si", 0.753, 0.5019, 0.3086], ["Si", 0.125, 0.125, 0.2688], ["Si", 0.375, 0.375, 0.2688], ["Si", 0.125, 0.625, 0.2688], ["Si", 0.375, 0.875, 0.2688], ["Si", 0.625, 0.125, 0.2688], ["Si", 0.875, 0.375, 0.2688], ["Si", 0.625, 0.625, 0.2688], ["Si", 0.875, 0.875, 0.2688], ["Si", 0.0, 0.0, 0.2304], ["Si", 0.25, 0.25, 0.2304], ["Si", 0.0, 0.5, 0.2304], ["Si", 0.25, 0.75, 0.2304], ["Si", 0.5, 0.0, 0.2304], ["Si", 0.75, 0.25, 0.2304], ["Si", 0.5, 0.5, 0.2304], ["Si", 0.75, 0.75, 0.2304], ["Si", 0.125, 0.375, 0.192], ["Si", 0.375, 0.125, 0.192], ["Si", 0.125, 0.875, 0.192], ["Si", 0.375, 0.625, 0.192], ["Si", 0.625, 0.375, 0.192], ["Si", 0.875, 0.125, 0.192], ["Si", 0.625, 0.875, 0.192], ["Si", 0.875, 0.625, 0.192], ["Si", 0.0, 0.25, 0.1536], ["Si", 0.25, 0.0, 0.1536], ["Si", 0.0, 0.75, 0.1536], ["Si", 0.25, 0.5, 0.1536], ["Si", 0.5, 0.25, 0.1536], ["Si", 0.75, 0.0, 0.1536], ["Si", 0.5, 0.75, 0.1536], ["Si", 0.75, 0.5, 0.1536], ["Si", 0.125, 0.125, 0.1152], ["Si", 0.375, 0.375, 0.1152], ["Si", 0.125, 0.625, 0.1152], ["Si", 0.375, 0.875, 0.1152], ["Si", 0.625, 0.125, 0.1152], ["Si", 0.875, 0.375, 0.1152], ["Si", 0.625, 0.625, 0.1152], ["Si", 0.875, 0.875, 0.1152], ["Si", 0.0045, 0.9973, 0.076], ["Si", 0.2521, 0.2487, 0.0755], ["Si", 0.9971, 0.5041, 0.0775], ["Si", 0.2508, 0.751, 0.0765], ["Si", 0.4993, 0.0004, 0.0769], ["Si", 0.7539, 0.2495, 0.0774], ["Si", 0.5028, 0.4993, 0.0764], ["Si", 0.7526, 0.7483, 0.0746], ["Si", 0.1253, 0.3835, 0.0406], ["Si", 0.3782, 0.1215, 0.0357], ["Si", 0.1312, 0.8765, 0.0358], ["Si", 0.3801, 0.6276, 0.0387], ["Si", 0.6347, 0.3778, 0.0384], ["Si", 0.8854, 0.1298, 0.0394], ["Si", 0.6269, 0.88, 0.0382], ["Si", 0.8831, 0.6256, 0.0341], ["Si", 0.9968, 0.2719, 0.0012], ["Si", 0.277, 0.9743, 0.995], ["Si", 0.033, 0.7337, 0.9955], ["Si", 0.2352, 0.5192, 0.0022], ["Si", 0.5318, 0.2294, 0.0019], ["Si", 0.7424, 0.0242, 0.0025], ["Si", 0.4875, 0.7692, 0.9997], ["Si", 0.7816, 0.4724, 0.9965], ["Ca", 0.7421, 0.2524, 0.9353], ["Ca", 0.7468, 0.7574, 0.7027], ["O", 0.4653, 0.0368, 0.6572], ["Ca", 0.5236, 0.2227, 0.5304], ["O", 0.2135, 0.2497, 0.758], ["O", 0.8728, 0.8707, 0.4007], ["Ca", 0.6729, 0.0266, 0.6649], ["Ca", 0.4166, 0.1415, 0.6067], ["O", 0.3081, 0.2853, 0.6497], ["O", 0.5516, 0.711, 0.9627], ["O", 0.1572, 0.4865, 0.591], ["O", 0.5829, 0.332, 0.4788], ["O", 0.4584, 0.4013, 0.7245], ["Ca", 0.0401, 0.9134, 0.6976], ["Ca", 0.2818, 0.2413, 0.9476], ["Sc", 0.2579, 0.9848, 0.8901], ["Ca", 0.6101, 0.115, 0.4594], ["Ca", 0.5126, 0.1652, 0.8631], ["O", 0.6453, 0.1348, 0.9886], ["O", 0.6075, 0.6147, 0.685], ["O", 0.4867, 0.2836, 0.962], ["Ca", 0.9726, 0.7814, 0.8836], ["Ca", 0.2119, 0.7278, 0.4894], ["O", 0.1431, 0.6312, 0.9857], ["O", 0.9831, 0.7837, 0.9556], ["O", 0.0424, 0.1589, 0.8257], ["O", 0.0753, 0.5877, 0.8889], ["O", 0.8787, 0.3583, 0.9858], ["O", 0.7375, 0.0246, 0.4955], ["Sc", 0.661, 0.3734, 0.8331], ["O", 0.2676, 0.7466, 0.5513], ["O", 0.3423, 0.6118, 0.8031], ["Ca", 0.0374, 0.3218, 0.7816], ["O", 0.0741, 0.2213, 0.9661], ["Ca", 0.7364, 0.7774, 0.8343], ["O", 0.7224, 0.8439, 0.6375], ["Ca", 0.2721, 0.9452, 0.6421], ["O", 0.6741, 0.418, 0.7751], ["O", 0.7555, 0.7411, 0.8975], ["O", 0.2328, 0.0229, 0.954], ["Ca", 0.159, 0.4206, 0.5305], ["O", 0.1242, 0.6228, 0.4031], ["Ca", 0.1203, 0.8916, 0.563], ["O", 0.9532, 0.4617, 0.4261], ["Ca", 0.4441, 0.2048, 0.6943], ["O", 0.4136, 0.5676, 0.9025], ["O", 0.3772, 0.372, 0.3945], ["Ca", 0.905, 0.9118, 0.621], ["Ca", 0.2579, 0.0359, 0.7562], ["O", 0.6257, 0.1212, 0.3929], ["Ca", 0.8409, 0.1694, 0.7163], ["O", 0.0974, 0.8384, 0.6275], ["O", 0.41, 0.547, 0.6109], ["O", 0.91, 0.6492, 0.8356], ["Ca", 0.2291, 0.1365, 0.5273], ["O", 0.0176, 0.0447, 0.4289], ["Ca", 0.938, 0.7808, 0.7775], ["Ca", 0.654, 0.4316, 0.7099], ["Ca", 0.3957, 0.3945, 0.4614], ["Ca", 0.7638, 0.761, 0.9574], ["O", 0.5173, 0.5312, 0.4234], ["O", 0.6483, 0.9243, 0.7202], ["Ca", 0.4492, 0.8969, 0.7052], ["O", 0.2703, 0.9961, 0.829], ["O", 0.7891, 0.2604, 0.4242], ["Ca", 0.5277, 0.7301, 0.8905], ["Ca", 0.4163, 0.923, 0.5443], ["O", 0.4793, 0.9614, 0.4219], ["Ca", 0.3714, 0.4749, 0.8501], ["Ca", 0.5503, 0.2487, 0.7673], ["Ca", 0.0298, 0.5352, 0.7105], ["O", 0.5297, 0.8135, 0.8287], ["O", 0.3347, 0.8195, 0.8859], ["O", 0.9601, 0.7278, 0.7157], ["Ca", 0.4222, 0.612, 0.5483], ["O", 0.6396, 0.5538, 0.8435], ["Ca", 0.5529, 0.6221, 0.7852], ["Sc", 0.0737, 0.9698, 0.822], ["Ca", 0.8097, 0.5439, 0.8836], ["Ca", 0.8379, 0.1184, 0.8442], ["Ca", 0.5107, 0.7479, 0.4246], ["Ca", 0.5591, 0.7283, 0.6253], ["Ca", 0.2588, 0.213, 0.8247], ["O", 0.9724, 0.3286, 0.7194], ["O", 0.8966, 0.0378, 0.6737], ["O", 0.3149, 0.1675, 0.889], ["O", 0.4577, 0.3141, 0.8222], ["Ca", 0.8358, 0.5309, 0.7899], ["O", 0.7311, 0.5094, 0.9548], ["Sc", 0.3404, 0.8093, 0.822], ["O", 0.5491, 0.7704, 0.5573], ["O", 0.6529, 0.1344, 0.8149], ["O", 0.172, 0.4037, 0.8346], ["Ca", 0.2377, 0.6493, 0.921], ["O", 0.2906, 0.457, 0.9648], ["O", 0.8934, 0.9179, 0.8305], ["Ca", 0.4056, 0.5625, 0.6803], ["O", 0.3703, 0.7667, 0.6573], ["O", 0.0825, 0.9575, 0.886], ["Ca", 0.022, 0.3113, 0.8731], ["O", 0.4056, 0.0976, 0.4941], ["O", 0.2283, 0.5609, 0.7135], ["O", 0.7111, 0.6946, 0.422], ["Sc", 0.092, 0.5871, 0.8314], ["O", 0.658, 0.2273, 0.699], ["O", 0.2299, 0.2193, 0.4255], ["O", 0.8022, 0.9696, 0.9648], ["O", 0.6371, 0.3056, 0.8862], ["Ca", 0.2754, 0.0144, 0.448], ["O", 0.9182, 0.9389, 0.5572], ["Ca", 0.2243, 0.6758, 0.6138], ["Ca", 0.0189, 0.26, 0.4416], ["O", 0.3633, 0.8408, 0.7643], ["O", 0.3789, 0.8656, 0.9865], ["Ca", 0.9405, 0.0171, 0.4973], ["O", 0.5588, 0.0682, 0.5689], ["O", 0.2072, 0.0376, 0.6949], ["O", 0.8551, 0.3773, 0.8388], ["O", 0.0696, 0.9373, 0.7645], ["O", 0.3425, 0.3013, 0.558], ["O", 0.076, 0.2515, 0.5017], ["Ca", 0.506, 0.4916, 0.9503], ["Ca", 0.704, 0.9296, 0.5508], ["Ca", 0.2982, 0.4397, 0.7605], ["O", 0.8942, 0.1772, 0.9038], ["Sc", 0.3036, 0.3986, 0.6056], ["Ca", 0.1497, 0.2337, 0.6934], ["O", 0.2731, 0.0226, 0.5807], ["O", 0.7377, 0.7091, 0.7727], ["O", 0.0443, 0.5415, 0.7756], ["Ca", 0.9956, 0.0383, 0.939], ["O", 0.291, 0.7774, 0.4285], ["O", 0.4518, 0.0852, 0.747], ["Ca", 0.7165, 0.4492, 0.4428], ["Ca", 0.5778, 0.9596, 0.7783], ["Ca", 0.2038, 0.7148, 0.7552], ["O", 0.166, 0.9395, 0.4993], ["O", 0.2982, 0.5349, 0.4973], ["O", 0.1401, 0.7669, 0.8203]]}, "structure_after_r2scan": {"lattice_angstrom": [[10.88, 0.0, 0.0], [0.0, 10.88, 0.0], [0.0, 0.0, 35.419]], "sites_fractional": [["Si", 0.972, 0.983, 0.3895], ["Si", 0.2689, 0.2698, 0.3822], ["Si", 0.017, 0.5216, 0.3874], ["Si", 0.2282, 0.726, 0.3874], ["Si", 0.5234, 0.0169, 0.3803], ["Si", 0.7367, 0.2284, 0.3808], ["Si", 0.4751, 0.4799, 0.3818], ["Si", 0.7747, 0.7645, 0.3857], ["Si", 0.1234, 0.3795, 0.3468], ["Si", 0.3747, 0.1244, 0.3449], ["Si", 0.1223, 0.8763, 0.3508], ["Si", 0.3682, 0.6248, 0.3454], ["Si", 0.6267, 0.3772, 0.3456], ["Si", 0.8788, 0.1194, 0.3452], ["Si", 0.6306, 0.8695, 0.3452], ["Si", 0.8811, 0.6271, 0.3466], ["Si", 0.0013, 0.2506, 0.3079], ["Si", 0.2464, 0.9968, 0.3086], ["Si", 0.0032, 0.7534, 0.3081], ["Si", 0.247, 0.4989, 0.3065], ["Si", 0.5009, 0.2508, 0.3069], ["Si", 0.7508, 0.9992, 0.3065], ["Si", 0.4989, 0.7487, 0.3076], ["Si", 0.7528, 0.5033, 0.3079], ["Si", 0.125, 0.125, 0.2688], ["Si", 0.375, 0.375, 0.2688], ["Si", 0.125, 0.625, 0.2688], ["Si", 0.375, 0.875, 0.2688], ["Si", 0.625, 0.125, 0.2688], ["Si", 0.875, 0.375, 0.2688], ["Si", 0.625, 0.625, 0.2688], ["Si", 0.875, 0.875, 0.2688], ["Si", 0.0, 0.0, 0.2304], ["Si", 0.25, 0.25, 0.2304], ["Si", 0.0, 0.5, 0.2304], ["Si", 0.25, 0.75, 0.2304], ["Si", 0.5, 0.0, 0.2304], ["Si", 0.75, 0.25, 0.2304], ["Si", 0.5, 0.5, 0.2304], ["Si", 0.75, 0.75, 0.2304], ["Si", 0.125, 0.375, 0.192], ["Si", 0.375, 0.125, 0.192], ["Si", 0.125, 0.875, 0.192], ["Si", 0.375, 0.625, 0.192], ["Si", 0.625, 0.375, 0.192], ["Si", 0.875, 0.125, 0.192], ["Si", 0.625, 0.875, 0.192], ["Si", 0.875, 0.625, 0.192], ["Si", 0.0, 0.25, 0.1536], ["Si", 0.25, 0.0, 0.1536], ["Si", 0.0, 0.75, 0.1536], ["Si", 0.25, 0.5, 0.1536], ["Si", 0.5, 0.25, 0.1536], ["Si", 0.75, 0.0, 0.1536], ["Si", 0.5, 0.75, 0.1536], ["Si", 0.75, 0.5, 0.1536], ["Si", 0.125, 0.125, 0.1152], ["Si", 0.375, 0.375, 0.1152], ["Si", 0.125, 0.625, 0.1152], ["Si", 0.375, 0.875, 0.1152], ["Si", 0.625, 0.125, 0.1152], ["Si", 0.875, 0.375, 0.1152], ["Si", 0.625, 0.625, 0.1152], ["Si", 0.875, 0.875, 0.1152], ["Si", 0.0027, 0.9973, 0.0759], ["Si", 0.2513, 0.2477, 0.0755], ["Si", 0.998, 0.502, 0.0775], ["Si", 0.2492, 0.7507, 0.0767], ["Si", 0.4979, 0.0003, 0.0771], ["Si", 0.7513, 0.2494, 0.077], ["Si", 0.5017, 0.4985, 0.0762], ["Si", 0.751, 0.7481, 0.0752], ["Si", 0.1223, 0.3779, 0.0401], ["Si", 0.3728, 0.117, 0.0356], ["Si", 0.1251, 0.8719, 0.0358], ["Si", 0.3748, 0.6242, 0.0393], ["Si", 0.6259, 0.372, 0.0373], ["Si", 0.8781, 0.1244, 0.039], ["Si", 0.6204, 0.8752, 0.0388], ["Si", 0.8784, 0.622, 0.0354], ["Si", 0.9874, 0.2682, 0.0013], ["Si", 0.2699, 0.9687, 0.9953], ["Si", 0.026, 0.7261, 0.9961], ["Si", 0.2326, 0.5152, 0.0021], ["Si", 0.5235, 0.2215, 0.9996], ["Si", 0.7336, 0.0162, 0.0024], ["Si", 0.4795, 0.7649, 0.0003], ["Si", 0.7746, 0.4707, 0.9981], ["Ca", 0.7312, 0.2611, 0.9369], ["Ca", 0.7184, 0.7542, 0.7087], ["O", 0.4363, 0.0506, 0.6574], ["Ca", 0.5496, 0.2212, 0.529], ["O", 0.1886, 0.2502, 0.758], ["O", 0.8697, 0.8745, 0.3986], ["Ca", 0.6429, 0.0364, 0.6666], ["Ca", 0.3884, 0.153, 0.6056], ["O", 0.2672, 0.285, 0.6534], ["O", 0.5423, 0.7065, 0.9632], ["O", 0.1225, 0.4912, 0.5911], ["O", 0.5978, 0.3597, 0.4796], ["O", 0.4439, 0.4262, 0.7339], ["Ca", 0.0092, 0.9177, 0.7006], ["Ca", 0.2625, 0.2385, 0.9508], ["Sc", 0.2329, 0.9915, 0.8905], ["Ca", 0.6078, 0.1571, 0.4555], ["Ca", 0.486, 0.2004, 0.8745], ["O", 0.6387, 0.1275, 0.9874], ["O", 0.5919, 0.6201, 0.681], ["O", 0.4785, 0.2677, 0.9584], ["Ca", 0.9621, 0.7668, 0.8836], ["Ca", 0.2192, 0.7306, 0.4888], ["O", 0.1379, 0.6257, 0.9861], ["O", 0.974, 0.773, 0.9559], ["O", 0.0191, 0.1499, 0.8257], ["O", 0.0953, 0.5979, 0.887], ["O", 0.8722, 0.3582, 0.9864], ["O", 0.6995, 0.0913, 0.506], ["Sc", 0.6607, 0.3475, 0.8318], ["O", 0.2361, 0.7416, 0.5542], ["O", 0.303, 0.6144, 0.8059], ["Ca", 0.0072, 0.3186, 0.7828], ["O", 0.057, 0.2173, 0.9646], ["Ca", 0.7156, 0.7612, 0.8341], ["O", 0.6912, 0.8874, 0.6234], ["Ca", 0.2424, 0.9546, 0.6415], ["O", 0.6985, 0.3552, 0.7708], ["O", 0.7293, 0.7301, 0.8975], ["O", 0.2215, 0.0194, 0.955], ["Ca", 0.1428, 0.4233, 0.5318], ["O", 0.1237, 0.6233, 0.4003], ["Ca", 0.0969, 0.9011, 0.5616], ["O", 0.9538, 0.463, 0.4242], ["Ca", 0.4143, 0.2142, 0.6952], ["O", 0.4076, 0.5794, 0.9013], ["O", 0.3776, 0.3702, 0.3953], ["Ca", 0.8859, 0.9455, 0.6214], ["Ca", 0.2334, 0.0384, 0.7585], ["O", 0.6257, 0.1259, 0.3899], ["Ca", 0.8014, 0.2014, 0.7175], ["O", 0.069, 0.8517, 0.6254], ["O", 0.371, 0.5476, 0.6158], ["O", 0.8922, 0.6346, 0.8381], ["Ca", 0.2389, 0.1493, 0.5253], ["O", 0.0099, 0.0499, 0.428], ["Ca", 0.918, 0.7682, 0.7785], ["Ca", 0.6309, 0.4373, 0.7098], ["Ca", 0.3998, 0.3908, 0.4654], ["Ca", 0.7538, 0.7457, 0.9574], ["O", 0.5163, 0.5375, 0.422], ["O", 0.6092, 0.9194, 0.7195], ["Ca", 0.4106, 0.9092, 0.7042], ["O", 0.2459, 0.9954, 0.8303], ["O", 0.7812, 0.2681, 0.4225], ["Ca", 0.5085, 0.7511, 0.8947], ["Ca", 0.3791, 0.9094, 0.5488], ["O", 0.4834, 0.9671, 0.4217], ["Ca", 0.3335, 0.4787, 0.8531], ["Ca", 0.5113, 0.2602, 0.7719], ["Ca", 0.0073, 0.5408, 0.7104], ["O", 0.5068, 0.8013, 0.8299], ["O", 0.3173, 0.8306, 0.8876], ["O", 0.9294, 0.7316, 0.7155], ["Ca", 0.395, 0.6024, 0.5532], ["O", 0.6362, 0.5355, 0.8318], ["Ca", 0.5145, 0.6272, 0.7871], ["Sc", 0.0504, 0.9608, 0.8225], ["Ca", 0.7643, 0.528, 0.8827], ["Ca", 0.8178, 0.102, 0.8466], ["Ca", 0.5096, 0.7509, 0.424], ["Ca", 0.5409, 0.7424, 0.6254], ["Ca", 0.2373, 0.2128, 0.8246], ["O", 0.9528, 0.3372, 0.7188], ["O", 0.871, 0.0536, 0.6784], ["O", 0.2805, 0.1775, 0.8908], ["O", 0.4253, 0.3185, 0.8269], ["Ca", 0.8081, 0.5211, 0.7904], ["O", 0.7246, 0.5101, 0.9565], ["Sc", 0.3136, 0.8083, 0.8255], ["O", 0.5226, 0.7649, 0.5593], ["O", 0.6248, 0.1528, 0.8276], ["O", 0.1422, 0.3979, 0.8326], ["Ca", 0.2361, 0.6637, 0.9237], ["O", 0.2914, 0.4536, 0.965], ["O", 0.8682, 0.9068, 0.8293], ["Ca", 0.3846, 0.5816, 0.6811], ["O", 0.3485, 0.7787, 0.6558], ["O", 0.0586, 0.9539, 0.887], ["Ca", 0.0066, 0.294, 0.8739], ["O", 0.4026, 0.1767, 0.4824], ["O", 0.2061, 0.5782, 0.7135], ["O", 0.7117, 0.6993, 0.4216], ["Sc", 0.0758, 0.5831, 0.8308], ["O", 0.624, 0.2422, 0.6908], ["O", 0.2129, 0.2204, 0.4211], ["O", 0.7901, 0.9545, 0.9652], ["O", 0.6237, 0.3489, 0.8914], ["Ca", 0.2913, 0.0342, 0.4466], ["O", 0.8993, 0.9686, 0.5577], ["Ca", 0.1891, 0.6797, 0.6152], ["Ca", 0.0148, 0.2598, 0.4402], ["O", 0.3471, 0.8443, 0.767], ["O", 0.3721, 0.8612, 0.9852], ["Ca", 0.8984, 0.0912, 0.5095], ["O", 0.5106, 0.065, 0.5654], ["O", 0.1869, 0.0268, 0.6978], ["O", 0.8428, 0.3623, 0.841], ["O", 0.0523, 0.9256, 0.7653], ["O", 0.3141, 0.3144, 0.5622], ["O", 0.0591, 0.2445, 0.5029], ["Ca", 0.5042, 0.4807, 0.9442], ["Ca", 0.6706, 0.9355, 0.5586], ["Ca", 0.2596, 0.4488, 0.7609], ["O", 0.8687, 0.1668, 0.9052], ["Sc", 0.2634, 0.4016, 0.61], ["Ca", 0.1132, 0.2237, 0.6946], ["O", 0.2421, 0.0331, 0.5809], ["O", 0.7116, 0.6983, 0.7712], ["O", 0.0209, 0.5469, 0.7748], ["Ca", 0.9748, 0.0303, 0.9403], ["O", 0.2946, 0.773, 0.426], ["O", 0.4283, 0.0948, 0.7492], ["Ca", 0.7175, 0.4676, 0.4412], ["Ca", 0.5381, 0.9527, 0.7787], ["Ca", 0.18, 0.7276, 0.7565], ["O", 0.2318, 0.9419, 0.5], ["O", 0.2883, 0.5349, 0.4991], ["O", 0.1139, 0.7704, 0.822]]}, "definitions": "The barrier for holes is the channel's valence edge less the insulator's, and that for electrons is the insulator's conduction edge less the channel's. By our own rule, the glass's valence edge passes over one filled level for every 20 anions, which in oxides usually puts it 0.2 to 0.7 eV under the highest, and with nitrogen can put it further. Its conduction edge passes over up to as many empty levels that are spread over fewer than ten atoms.", "run_times": ["r²SCAN and HSE06 on the channel's crystal in our DFT code (8 atoms): 26 s on 16 vCPUs (Intel Xeon).", "melt, quench and vibrations of the glass with PET-MAD, 6 runs (115 atoms): 2,684 to 2,909 s each on 4 vCPUs (AMD EPYC).", "r²SCAN relaxation of the glass in our DFT code, 6 runs (115 atoms): 146 to 559 s each on 16 vCPUs (AMD EPYC, Intel Xeon).", "levels of the glass in our DFT code, once with HSE06 and twice with dielectric-dependent PBE0, 6 runs (115 atoms): 338 to 557 s each on 16 vCPUs (AMD EPYC, Intel Xeon).", "melt and quench of the insulator on the channel with PET-MAD, 10 runs (227 atoms): 669 to 2,847 s each on 16 vCPUs (AMD EPYC, Intel Xeon).", "r²SCAN relaxation of the stack in our DFT code, 10 runs (227 atoms): 162 to 442 s each on 16 vCPUs (AMD EPYC, Intel Xeon)."]}